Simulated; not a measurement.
{"formula": "Y3Au4Al2", "space_group": "C2/m", "property": "Mössbauer parameters", "of": {"nucleus": "197Au"}, "method": {"name": "r²SCAN", "program": "dft", "known_error": "Those of linear gold(I) were 11 to 38% too small, and those of square-planar gold(III) up to 1.9 mm/s off, most of all where the measured one is near zero."}, "notes": ["Spin–orbit coupling is left out, which can move the gradients at and beside Au. In our tests it moved some heavy elements' by next to nothing, and Bi's in Bi₂Se₃ by over half.", "The line was fitted to shifts from −1.47 to +2.45 mm/s, so one outside that range may be further off."], "values": {"sites": {"Au1": {"isomer_shift_mm_per_s": null, "quadrupole_splitting_mm_per_s": 2.59, "Vzz_1e21_V_per_m2": 23.3, "asymmetry": 0.55, "Vzz_axis": "towards a neighbouring Al"}, "Au2": {"isomer_shift_mm_per_s": null, "quadrupole_splitting_mm_per_s": 4.6, "Vzz_1e21_V_per_m2": 42.8, "asymmetry": 0.29, "Vzz_axis": "at 84° to its shortest bond (to Al)"}}}, "structure": {"cell": {"a": 10.773, "b": 4.509, "c": 8.651, "beta": 115.03}, "sites": [["Y", "2a", 0, 0, 0], ["Y", "4i", 0.3564, 0, 0.3097], ["Au", "4i", 0.0835, 0, 0.4047], ["Au", "4i", 0.2826, 0, 0.9269], ["Al", "4i", 0.3423, 0, 0.6699]], "relaxed_in": "r²SCAN", "starting_structure": "a calculated one from the Alexandria database"}, "ground_state": {"method": "r²SCAN", "program": "dft", "energy_above_hull_meV_per_atom": 10, "magnetic_order": "none"}, "notes_on_the_results": {"notes": ["The parameters are for atoms at rest. Velocities are for the γ ray of 77.3 keV. The splitting has the sign of eQVzz, for the ground level's tabulated quadrupole moment Q of +547 mb (Stone, IAEA, INDC(NDS)-0833, 2021). A site's number counts its element's sites in the structure's order.", "At Au1 the isomer shift comes out as +4.82 mm/s.", "At Au2 the isomer shift comes out as +5.65 mm/s.", "By Löwdin's projections in the DFT code, Au1's d orbitals hold 9.56 electrons, and dxy + dx²−y² − (dxz + dyz)/2 − dz² is −0.02, with z along the axis of Vzz; Au2's d orbitals hold 9.59 electrons, and dxy + dx²−y² − (dxz + dyz)/2 − dz² is −0.04, with z along the axis of Vzz. These counts move charge from anions to cations, so they compare only between sites with like neighbours, and to about 0.03 electron. A positive imbalance makes Vzz more positive, but uneven p orbitals, which aren't counted, often outweigh it.", "The isomer shift is against a source in Pt, from the density at the nucleus by a straight line that is fitted to the measured shifts of 12 sites. It misses those by nearly a fifth of their range, so the shift isn't given as a value."]}, "run_times": {"this_property": ["r²SCAN single point with electric field gradients (9 atoms, 2,268 k-points): 1.7 min on 16 vCPUs (Intel Xeon).", "r²SCAN single point with electric field gradients on a coarser k-mesh as a check (9 atoms, 960 k-points): 69 s on 4 vCPUs (Intel Xeon).", "r²SCAN single point (9 atoms, 450 k-points): 16 s on 16 vCPUs (Intel Xeon).", "Together these used 36 vCPU-minutes."]}}